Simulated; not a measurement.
{"formula": "Ag3PdSc3O8", "space_group": "C2/m", "property": "lattice thermal conductivity", "of": {"temperature_K": 600}, "method": {"name": "the phonons' Boltzmann equation by relaxation times, with three-phonon and isotope scattering, and wave-like tunnelling between branches, on forces from r²SCAN", "program": "The DFT code and phono3py 4.13, with our own scripts for the force constants", "known_error": "In our tests near 300 K, some in PBEsol, crystals that were too anharmonic for this method or had imaginary modes came out at 0.3 to 4 times the measured value."}, "notes": ["The crystal is taken as perfectly ordered, and any mixing of its elements on one kind of site, as in a solid solution, would usually lower the conductivity, and greatly if their masses differ widely.", "An element's sites are numbered in the order in which the structure lists them.", "Wavevectors q are in the reciprocal axes of the conventional cell.", "The remaining notes are on the crystal's structure and ground state.", "r²SCAN puts Cu's and Ag's filled d levels too high, so such a compound's gap is typically 0.8 to 1.5 eV too narrow, and can close."], "caution": "Some of these results are doubtful; see the notes after them.", "structure": {"cell": {"a": 10.95, "b": 6.285, "c": 7.523, "beta": 124.53}, "sites": [["Ag", "2a", 0, 0, 0], ["Ag", "4e", 0.25, 0.25, 0], ["Pd", "2d", 0, 0.5, 0.5], ["Sc", "2c", 0, 0, 0.5], ["Sc", "4f", 0.25, 0.25, 0.5], ["O", "4i", 0.0998, 0, 0.3344], ["O", "4i", 0.4004, 0, 0.6601], ["O", "8j", 0.1451, 0.2582, 0.6685]], "relaxed_in": "r²SCAN", "starting_structure": "a calculated one from the Alexandria database"}, "values": {"conductivity_W_per_m_K": null}, "ground_state": {"method": "r²SCAN", "program": "dft", "energy_above_hull_meV_per_atom": 70, "magnetic_order": "none"}, "notes_on_the_results": {"notes": ["The conductivity isn't settled, since the fitted force constants give imaginary phonons, among them one of 6i cm⁻¹ at q = (0, 1/6, 0) (in the Brillouin zone of C2/m), with 47% of its kinetic energy on Ag (31% on Ag2 and 16% on Ag1), 20% on Sc (13% on Sc2), 19% on O and 15% on Pd, which may be the fit's error or a real instability.", "With the imaginary modes simply left out, phono3py gives 8.0 W/(m K) at 600 K, as a mean over directions, with principal values from 6.6 to 11. That is by relaxation times and tunnelling, and without four-phonon scattering. It may be far off, and counts as no value. In our test in DFT, five real crystals with modes of up to 110i cm⁻¹ came out at 0.3 to 1.9 times their measured conductivities.", "A separate calculation of its harmonic spectrum, by frozen waves, found no imaginary mode at its own wavevectors."]}, "run_times": {"this_property": ["Drawing of randomly displaced supercells: 2 s on 4 vCPUs (Intel Xeon).", "r²SCAN single point, 94 runs: from 6 s (45 atoms, 12 k-points) to 64 s (75 atoms, 18 k-points) on 16 vCPUs, summing to 36 min.", "r²SCAN single point, 2 runs (45 atoms, 9 k-points): 45 s each on 4 vCPUs (Intel Xeon).", "r²SCAN DFPT permittivity and Born charges with their ground state (15 atoms, 100 k-points, further k-points of its own for the field's response): 50 s on 16 vCPUs (Intel Xeon).", "phono3py, harmonic phonons, after a fit of force constants to given forces (15 atoms, 490 q-points): 76 s on 16 vCPUs (Intel Xeon).", "phono3py, phonon Boltzmann transport by relaxation times with three-phonon scattering, after a fit of force constants to given forces (15 atoms, 490 q-points): 3.8 min on 16 vCPUs (Intel Xeon).", "Together these used 11 vCPU-hours."]}}